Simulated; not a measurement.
{"formula": "Sr4Fe4O11", "space_group": "Pnnm", "property": "altermagnetism and spin splitting", "method": {"name": "r²SCAN+U (U = 2.5 eV on Fe)", "program": "dft", "known_error": "Its classing of a given order agreed with a second analysis for all 137 antiferromagnets in our tests, and r²SCAN overstated the largest splitting by 40% in the one metal that we set against photoemission (Yang et al., arXiv:2405.12575)."}, "notes": ["These values belong to the calculated collinear order, which may well not be the real one, and another order would have others.", "In the calculated order, spins are opposed in all of the Fe1–Fe2 pairs at 3.75 Å and in none of the Fe2–Fe2 pairs at 3.79 Å. An element's sites are numbered as they come in the structure. The real crystal's pattern can be another.", "The remaining notes are on the crystal's structure and ground state.", "In our tests on oxides, the gap in r²SCAN with a U missed measured ones by 0.5 eV on average, and was about as often too wide as too narrow.", "r²SCAN+U can choose the wrong magnetic order, or give one to a crystal that really has none."], "caution": "The crystal's structure or ground state is in some doubt; see the notes after the results.", "values": {"is_altermagnet": true, "largest_spin_moment_within_a_sphere_μB": 3.64, "wave_type": "d", "mean_splitting_in_the_top_1_eV_of_filled_states_eV": 0.022, "mean_splitting_in_the_bottom_1_eV_of_empty_states_eV": 0.027, "largest_splitting_in_those_filled_states_eV": 0.156, "is_clearly_below_other_sorts_of_order": null, "best_other_order_less_best_altermagnet_meV_per_magnetic_atom": 3.0}, "measured": ["Measured on Sr4Fe4O11 (orthorhombic oxygen-vacancy-ordered perovskite, Cmmm): ordered moment 3.55 μB (powder, for Fe, neutron diffraction).", "Measured on Sr4Fe4O11 (Cmmm): ordered moment 3.55 μB (for Fe, the largest, as the other Fe site stays paramagnetic)."], "structure": {"cell": {"a": 5.489, "b": 10.944, "c": 7.765}, "sites": [["Sr", "8h", 0.2354, 0.1274, 0.2574], ["Fe", "4g", 0.2395, 0.8672, 0], ["Fe", "4g", 0.2419, 0.3765, 0], ["O", "2a", 0, 0, 0], ["O", "2b", 0, 0, 0.5], ["O", "2c", 0, 0.5, 0], ["O", "4g", -0.0097, 0.2571, 0], ["O", "4g", 0.4768, 0.2404, 0], ["O", "8h", 0.2281, 0.3872, 0.2604]], "relaxed_in": "r²SCAN+U (U = 2.5 eV on Fe)", "starting_structure": "a calculated one from the Materials Project"}, "ground_state": {"method": "r²SCAN+U", "program": "dft", "energy_above_hull_meV_per_atom": 26, "magnetic_order": "antiferromagnetic"}, "notes_on_the_results": {"notes": ["It is an altermagnet, of d-wave type. No translation or inversion takes one spin's atoms to the other's, but a twofold screw rotation does. So the two spins' bands are split, with a sign that changes across two surfaces through Γ. Of the orders that were searched, the best that isn't an altermagnet lies 3 meV per Fe higher. That compares the best order of each sort on the structure and k-points of the search's rougher runs, and so leaves out what each gains by relaxing. An order that alternates from cell to cell is no altermagnet. For each of the 7 distinct ways to double the cell, the one that is most like this order was also run, with no atom moved from this order's own relaxed structure. The lowest of those, which alternates across the (101) planes, lies 24 meV per Fe higher. The energy that is given for the best other order counts the lowest of the doubled cells too.", "The splittings leave out spin–orbit coupling, and are between each band and the same band of the other spin at its k-point. A mean splitting is over a mesh of 251 k-points that is skewed to keep off the planes where symmetry allows no splitting. The largest splitting found in the top 1 eV of the filled states is 0.16 eV, between −0.96 and −0.80 eV from the valence top, at a point near k = (0.3, 0.31, 0.25). Bands are paired in order of energy, which understates a splitting where they cross. Here k is in the reciprocal axes of the conventional cell.", "The remaining notes are on the crystal's structure and ground state.", "The crystal lies 26 meV per atom above another structure of this formula, a measured one (COD 1521171) in space group Cmmm."]}, "run_times": {"this_property": ["r²SCAN+U single point with band energies (38 atoms, 96 k-points, bands at 125 k-points, spin-polarised): 4.2 min on 16 vCPUs (Intel Xeon).", "r²SCAN+U single point, 8 runs (spin-polarised): from 66 s (38 atoms, 64 k-points) to 3.6 min (76 atoms, 32 k-points) on 16 vCPUs (Intel Xeon), summing to 17 min.", "Together these used 5.8 vCPU-hours."]}}